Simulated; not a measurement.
{"formula": "Pd7AuP2", "space_group": "I4/mmm", "property": "plasma frequency and Fermi velocity", "method": {"name": "r²SCAN", "program": "The DFT code and BoltzTraP2 26.3.1", "known_error": "In our tests on 28 metals, its plasma frequencies missed the measured ones by 13% in the median and were mostly too high, most of all in the magnets Fe and FeSn, at 1.7 and 2.6 times the measured."}, "notes": ["BoltzTraP2 interpolated the bands from 918 irreducible k-points. The sums over the Fermi surface are at 300 K, without spin–orbit coupling. The plasma frequency is Drude's, unscreened. All electrons are taken to have one mean free path λ, which isn't calculated. Correlations that make electrons heavier are left out."], "values": {"plasma_frequency_eV": 4.43, "rms_fermi_velocity_1e5_m_per_s": 4.67, "resistivity_times_mean_free_path_1e-16_ohm_m2": 13.7, "lowest_plasma_frequency_eV": 4.3, "highest_plasma_frequency_eV": 4.49, "resistivity_times_mean_free_path_along_best_axis_1e-16_ohm_m2": 12.9, "resistivity_times_mean_free_path_along_worst_axis_1e-16_ohm_m2": 15.4}, "structure": {"cell": {"a": 3.956, "c": 19.579}, "sites": [["Pd", "2a", 0, 0, 0], ["Pd", "4d", 0, 0.5, 0.25], ["Pd", "8g", 0, 0.5, 0.1063], ["Au", "2b", 0, 0, 0.5], ["P", "4e", 0, 0, 0.1721]], "relaxed_in": "r²SCAN", "starting_structure": "a calculated one from the Alexandria database"}, "ground_state": {"method": "r²SCAN", "program": "dft", "energy_above_hull_meV_per_atom": 42, "magnetic_order": "none"}, "notes_on_the_results": {"notes": ["The plasma frequency is 4.49 eV in the ab plane and 4.30 along c, with a root mean square of 4.43. On their own k-mesh, these sums have 0.53 states per eV and atom at the Fermi level.", "The resistivity times λ is 12.9 × 10⁻¹⁶ Ω m² in the ab plane and 15.4 along c, with a harmonic mean of 13.7."]}, "run_times": {"this_property": ["r²SCAN single point with band energies (10 atoms, 288 k-points, bands at 65 k-points): 22 s on 4 vCPUs (AMD EPYC).", "r²SCAN single point with band energies, 6 runs (10 atoms, 288 k-points): from 11 s (bands at 157 k-points) to 34 s (bands at 918 k-points) on 16 vCPUs (AMD EPYC), summing to 1.8 min.", "BoltzTraP2, band interpolation and Boltzmann transport, 4 runs (10 atoms, 6 bands): from 5 s (65 irreducible k-points) to 12 s (918 irreducible k-points) on 4 vCPUs (AMD EPYC), summing to 32 s.", "Together these used 33 vCPU-minutes."]}}